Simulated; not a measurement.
{"formula": "YWO4", "space_group": "C2", "property": "piezoelectric response", "method": {"name": "r²SCAN+U (U = 3 eV on W), from the Berry phases and stresses of strained cells, the Born charges and the vibrations at Γ, at 0 K, with those charges from Berry phases, and with the electronic permittivity in HSE06, in its magnetic order", "program": "dft", "known_error": "In our tests of r²SCAN on three crystals like wurtzite, d₃₃ was 2 to 20% from the measured one, and a soft crystal's coefficients, or those whose electrons' and atoms' parts largely cancel, can be much further off; none of those tests was on a magnet."}, "notes": ["Perturbation theory here doesn't take r²SCAN with spin, so the electronic permittivity, on which k² and g rest in part, is HSE06's. In our tests HSE06's electronic permittivity was 5% below the measured one in MnO, and 7 to 25% below PBEsol+U's in four oxides.", "The coefficients are the independent ones of one domain, in Voigt's notation, with x along a and y in the plane of a and b. e is for a held strain, and d for a free crystal. Both change sign in the inverted crystal.", "The values leave out spin–orbit coupling.", "The remaining notes are on the crystal's structure and ground state.", "The gap in r²SCAN+U may be too narrow, but a U on Mo or W can also open a gap in a crystal that is really a metal.", "The magnetic orders were compared without spin–orbit coupling, which is strong on W, and can change which is lowest.", "r²SCAN+U can choose the wrong magnetic order, or give one to a crystal that really has none."], "caution": "The crystal's structure or ground state is in some doubt; see the notes after the results.", "structure": {"cell": {"a": 6.908, "b": 10.954, "c": 5.079, "beta": 130.28}, "sites": [["Y", "2a", 0, 0, 0], ["Y", "2b", 0, 0.2693, 0.5], ["W", "2a", 0, 0.5343, 0], ["W", "2b", 0, 0.7272, 0.5], ["O", "4c", 0.147, 0.8394, 0.417], ["O", "4c", 0.1556, 0.4195, 0.8922], ["O", "4c", 0.235, 0.6654, 0.9513], ["O", "4c", 0.2421, 0.6066, 0.4748]], "relaxed_in": "r²SCAN+U (U = 3 eV on W)", "starting_structure": "a calculated one from the Alexandria database"}, "values": {"largest_longitudinal_e_C_per_m2": 1.14, "largest_longitudinal_d_pC_per_N": 6.9, "largest_shear_d_pC_per_N": 17.6, "size_of_hydrostatic_d_pC_per_N": 1.7, "largest_longitudinal_g_mV_m_per_N": 28.3, "largest_thickness_coupling_k2_percent": 1.9, "largest_shear_thickness_coupling_k2_percent": 7.2, "largest_clamped_film_e31f_C_per_m2": 1.41, "largest_harvesting_figure_GPa": 7.8, "e_C_per_m2": {"e14": -0.87, "e16": 0.56, "e21": 0.66, "e22": 0.29, "e23": -0.09, "e25": 0.04, "e34": 0.74, "e36": -0.37}, "d_pC_per_N": {"d14": -13.2, "d16": 6.0, "d21": 2.9, "d22": 0.9, "d23": -2.0, "d25": 0.3, "d34": 11.5, "d36": -3.6}, "elastic_constants_GPa": {"C11": 296, "C12": 100, "C13": 136, "C22": 240, "C23": 103, "C33": 277, "C44": 61.6, "C55": 90.6, "C66": 73.7, "C15": -4.1, "C25": -9.9, "C35": -17.2, "C46": -8.9}}, "ground_state": {"method": "r²SCAN+U", "program": "dft", "energy_above_hull_meV_per_atom": 46, "magnetic_order": "antiferromagnetic"}, "notes_on_the_results": {"notes": ["The longitudinal e is largest in size along (x, y, z) = (−0.61, −0.61, 0.51), at −1.14 C/m². Of that, −0.08 comes from the electrons with the atoms held, and −1.06 from the atoms' shifts.", "A plate's most nearly longitudinal thickness vibration has a coupling k² of up to 1.9%, with the plate's normal along (x, y, z) = (−0.52, 0.72, 0.47). Along it, the static permittivity with the cell held is 24.8, and the stiffness against stretching is 272 GPa. A shear thickness vibration's k² is up to 7.2%, with the normal along (x, y, z) = (−0.48, 0.00, 0.88). Its motion is along (x, y, z) = (0.00, 1.00, 0.00), with an e of 1.22 C/m² in size and a stiffness at zero field of 71.8 GPa. The static permittivity along that normal is 30.1.", "In a film that its substrate holds in the plane, the transverse coefficient e₃₁,f, which is the charge on its faces for a stretch in the plane, is up to 1.41 C/m² in size, with the film's normal along (x, y, z) = (−0.70, 0.56, 0.43). With that normal, e₃₁,f is −1.41 C/m² for a stretch along (x, y, z) = (0.19, 0.73, −0.65), against −0.02 for one across that. Of the −1.41, −0.13 comes from the electrons with the atoms held, and −1.28 from the atoms' shifts. The harvesting figure e₃₁,f²/ε is up to 7.8 GPa, with the normal along (x, y, z) = (−0.64, −0.64, 0.44), where e₃₁,f is 1.39 C/m² in size and the film's relative permittivity is 27.9.", "In size, the largest longitudinal d is 6.9 pC/N, along (x, y, z) = (−0.58, −0.58, 0.57). The largest voltage coefficient g of a plate with electrodes on its faces, which is d over the free crystal's permittivity, both along its normal, is 28.3 mV m/N, along (x, y, z) = (−0.39, 0.69, 0.60). The largest shear coefficient of any cut is 17.6 pC/N in size, with the field along (x, y, z) = (−0.59, 0.00, 0.81), and the shear in a plane that contains the field. The hydrostatic coefficient, which is the polarisation that an equal pressure on all sides gives, is 1.7 pC/N in size. For a field along the polar axis, in whichever sense gives the larger result, the least of the three principal strain coefficients is −2.0 pC/N.", "For comparison, the crystal was relaxed again and calculated wholly in PBEsol, with a U of 6.2 eV on W. Its volume there is 1.1% smaller. Its gap on the k-mesh is then 1.50 eV. That gives a largest longitudinal e of 1.11 C/m² and d of 6.7 pC/N. That relaxation, and any run in PBEsol with phonons or Berry phases, count in this record's times, but not in its values.", "The remaining notes are on the crystal's structure and ground state.", "Another structure of this formula, one built by analogy in space group P2/c, lies 42 meV per atom below the crystal."]}, "run_times": {"this_property": ["r²SCAN+U finite-difference Γ-point phonons with their ground state (24 atoms, 72 k-points, spin-polarised): 18 min on 16 vCPUs (AMD EPYC).", "r²SCAN+U single point with Berry-phase polarisation, 46 runs (24 atoms, spin-polarised): from 46 s (180 k-points) to 2.3 min (294 k-points) on 16 vCPUs, summing to 59 min.", "HSE06 single point (24 atoms, 30 k-points, spin-polarised): 3.8 min on 16 vCPUs (AMD EPYC).", "HSE06 DFPT permittivity and Born charges with their ground state (24 atoms, 30 k-points, further k-points of its own for the field's response, spin-polarised): 11 min on 32 vCPUs (AMD EPYC).", "PBEsol+U single point, 4 runs (24 atoms, spin-polarised): from 20 s (3×3×3 k-mesh, light settings) to 37 s (45 k-points) on 4 vCPUs (AMD EPYC), summing to 1.9 min.", "PBEsol+U single point (24 atoms, 144 k-points, spin-polarised): 34 s on 16 vCPUs (AMD EPYC).", "PBEsol+U search for the lowest filling of the orbitals, 2 runs (24 atoms, 12 k-points, spin-polarised, light settings): 15 to 70 s each on 4 vCPUs (AMD EPYC).", "PBEsol+U relaxation (24 atoms, 45 k-points, spin-polarised, 10 steps): 37 s on 16 vCPUs (AMD EPYC).", "PBEsol+U single point with band energies, 2 runs (24 atoms, 144 k-points, spin-polarised): 41 s (bands at 49 k-points) and 44 s (bands at 77 k-points) on 16 vCPUs (AMD EPYC).", "PBEsol+U DFPT Γ-point phonons, permittivity and Born charges with their ground state (24 atoms, 60 k-points, further k-points of its own for the field's response, spin-polarised): 3.3 min on 16 vCPUs (AMD EPYC).", "PBEsol+U single point with Berry-phase polarisation, 9 runs (24 atoms, 5×5×5 k-mesh, spin-polarised): 17 to 47 s each on 16 vCPUs (AMD EPYC), summing to 4.2 min.", "Together these used 30 vCPU-hours."]}}